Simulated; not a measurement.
{"formula": "Cd2Si2AsP3", "space_group": "C2", "property": "point defect", "of": {"defect": "Cd vacancy"}, "method": {"name": "HSE06 supercell at one k-point, with the atoms held where r²SCAN left them after a search in PBEsol, and corrected for its size", "program": "VASP 6.6.1, with our DFT code for the band gap and the permittivities, and pydefect 0.10.1 for the correction", "known_error": "This sort of defect wasn't checked systematically, but donors' levels deeper than 0.1 eV were 0.3 eV from measured ones on average, and anion vacancies' 0.5 eV."}, "notes": ["Charges from +2 to −2 were calculated, in a supercell of 48 atoms whose images lie 10.5 Å apart. There, at one mean-value k-point, away from Γ, VASP relaxed 29 defect structures with PBEsol, and then, with r²SCAN, the best at each charge that the defect held. A relaxation stops, often at its first step in the second functional, once it is predicted to gain under 4 meV more in the first or 8 meV in the second, and that gain is counted. One that runs out of steps may have up to 50 meV left. The size correction (after Kumagai and Oba) uses a static permittivity of 12.1 to 12.8 by axis.", "The remaining notes are on the crystal's structure and ground state.", "The gap in r²SCAN is typically 20 to 30% too narrow, by our tests."], "caution": "Some of these results are doubtful; see the notes after them.", "structure": {"cell": {"a": 12.007, "b": 5.73, "c": 5.77, "beta": 118.15}, "sites": [["Cd", "4c", 0.1289, 0, 0.8713], ["Si", "4c", 0.1271, 0.4871, 0.3822], ["As", "2a", 0, 0.7016, 0], ["P", "2b", 0, 0.2861, 0.5], ["P", "4c", 0.2497, 0.2394, 0.2969]], "relaxed_in": "r²SCAN", "starting_structure": "a calculated one from the Open Quantum Materials Database"}, "values": {"host_band_gap_eV": 1.91, "stable_charges": null, "transition_levels": [{"charges": "+2/-1", "above_valence_band_eV": null, "below_conduction_band_eV": null}, {"charges": "-1/-2", "above_valence_band_eV": 0.54, "below_conduction_band_eV": 1.38}]}, "ground_state": {"method": "r²SCAN", "program": "our DFT code", "energy_above_hull_meV_per_atom": 3, "magnetic_order": "none"}, "notes_on_the_results": {"notes": ["VASP then ran HSE06 on five of the defect's structures and on the perfect cell, with the atoms held. Those are the states that were stable in r²SCAN or might become so, and the hybrid hasn't tested any other charge. The valence-band top is the perfect cell's highest level, moved by r²SCAN's step from its k-point to the true top, and the gap of 1.9 eV is HSE06's by our DFT code.", "The study in r²SCAN has these doubts. The closed shell at a charge of 0 came out unstable beside a stable open one, from whose structure it wasn't started. So a lower form or spin of it may have been missed, and its energy and levels aren't settled. The hybrid ran only on its structures, so a level beside a charge of 0 isn't settled here either.", "As the Fermi level rises through the gap, the defect's charge seems to go from +2 to −1, then −2. (+2/−1) isn't settled, and came out 0.18 eV above the valence-band top and 1.73 eV below the conduction-band bottom. It takes more than one electron at once (negative U), and there the charge +1 lies 0.57 eV higher and 0 lies 0.05 eV higher. (−1/−2) lies 0.54 eV above the valence-band top and 1.38 eV below the conduction-band bottom.", "Counting from the valence-band top, the study from r²SCAN's energies, in the same gap, has (+2/−1) at 0.21 eV; (−1/−2) at 0.36 eV. Not all of that study's levels are settled.", "At a charge of −2, its 3 nearest P (at first 2.57 Å away) move about 0.2 Å inwards, and its nearest As (at first 2.64 Å away) moves about 0.25 Å inwards. At a charge of −1, with one unpaired electron and 48% of the atoms' spin on one P and one As, its 3 nearest P (at first 2.57 Å away) move about 0.15 Å inwards, and its nearest As (at first 2.64 Å away) moves about 0.25 Å inwards. At a charge of +2, one P atom nearby moves 2.7 Å, into the empty site, and then has 2 P at 2.24 to 2.36 Å and 1 As at 2.46 Å.", "At a charge of −1 a carrier has a wide orbital, which in so small a cell gains up to 0.12 eV too much by exchange with itself, so it may be bound that much less.", "At a charge of 0 or above, the vacancy's holes can bond the anions around it in many ways. So further starting structures brought those anions together, or moved one towards the empty site. The most promising new structures, if any, were also relaxed in r²SCAN, and count where it finds them clearly lower. A still lower one isn't ruled out. That near the valence-band top, and at so high a charge, (+2/−1) may not lie in the gap at all, given the error of the correction for the cell's size.", "At a charge of +2 it has in effect become P on Cd's site beside a vacancy of P. No barrier to that change was calculated, so a plain vacancy may persist, with other levels. Only the nearest neighbours are listed, so longer bonds may be left out."]}, "run_times": {"this_property": ["Our DFT code, r²SCAN single point (8 atoms, 60 k-points): 8 s on 4 vCPUs (AMD EPYC).", "Our DFT code, HSE06 single point with band energies (8 atoms, 60 k-points, bands at 5 k-points): 96 s on 16 vCPUs (AMD EPYC).", "Our DFT code, r²SCAN single point with band energies (8 atoms, 5×5×5 k-mesh, bands at 4 k-points): 11 s on 4 vCPUs (AMD EPYC).", "Our DFT code, r²SCAN DFPT Γ-point phonons, permittivity and Born charges with their ground state (8 atoms, 96 k-points, further k-points of its own for the field's response): 45 s on 16 vCPUs (AMD EPYC).", "pydefect, finite-size charge corrections, 28 runs: 2 to 4 s each on 4 vCPUs, summing to 64 s.", "Its runs, timed or not, include those on the perfect crystal, and the semilocal search for the defect's structures."]}}